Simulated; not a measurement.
{"formula": "LiMnIO6", "space_group": "P312", "property": "refractive index and optical absorption", "method": {"name": "r²SCAN by independent particles, moved to HSE06's gap, without excitons, local fields, phonons or spin–orbit coupling", "program": "dft", "known_error": "We have no test on magnets, and in our tests on 54 other crystals with direct gaps over 1.2 eV, it missed the refractive index measured below the gap by 3% on average."}, "notes": ["In a magnet one shift for all transitions is crude, and those within an ion's own shell, which colour many such crystals, are missing. If p, d or f levels of I form a band edge, spin–orbit coupling mixes them, which can brighten a weak or forbidden transition, though not one that parity forbids, and can shrink the spread between polarisations.", "The onsets share the error of HSE06's gap. In our tests on 44 magnetic insulators of 3d metals, HSE06 missed the measured gap, mostly an edge of absorption, by 0.7 eV on average, and was usually too wide.", "The remaining notes are on the crystal's structure and ground state.", "r²SCAN can choose the wrong magnetic order, or give one to a crystal that really has none."], "caution": "Some of these results are doubtful; see the notes after them.", "values": {"refractive_index_at_long_wavelengths": 2.07, "electronic_permittivity": 4.27, "refractive_index_at_589_nm": 2.13, "refractive_index_at_589_nm_by_polarisation": {"across c": 2.21, "along c": 1.96}, "birefringence_at_long_wavelengths": 0.221, "birefringence_at_589_nm": 0.251, "abbe_number": 22, "onset_of_direct_absorption_at_1_per_μm_eV": 4.22, "onset_above_band_gap_eV": 0.26, "onset_of_direct_absorption_at_10_per_μm_eV": 4.41, "direct_absorption_at_589_nm_per_μm": 0, "efficiency_of_an_ideal_solar_cell_0.5_μm_thick_by_direct_absorption_percent": 0.0}, "structure": {"cell": {"a": 4.964, "c": 4.699}, "sites": [["Li", "1a", 0, 0, 0], ["Mn", "1d", "1/3", "2/3", 0.5], ["I", "1f", "2/3", "1/3", 0.5], ["O", "6l", 0.3666, 0.0014, 0.7213]], "relaxed_in": "r²SCAN", "starting_structure": "a calculated one, made by putting other elements into a structure from the Materials Project or the Crystallography Open Database and relaxing it with the learned potential PET-OMat"}, "ground_state": {"method": "r²SCAN", "program": "dft", "energy_above_hull_meV_per_atom": 18, "magnetic_order": "antiferromagnetic"}, "notes_on_the_results": {"notes": ["Every transition is moved up by 1.55 eV, which makes the least direct gap 4.18 eV, as in HSE06. The band gap in HSE06 is 3.95 eV, and without phonons nothing is absorbed between the two.", "The transition across r²SCAN's least direct gap is weak: its Kane energy 2|p|²/m is 0.01 eV, as a mean over polarisations (0.02 across c and 0.01 along c). The first transition at that point whose mean Kane energy is 1 eV or more lies 1.96 eV higher.", "Some polarisation reaches 1 per μm at 4.20 eV, and at 4.38 eV all of them do, a spread of 0.18 eV. By axis, it is first reached at 4.21 eV across c and 4.38 eV along c.", "Up to 11 eV, the mean ε₂, smoothed by 0.1 eV, has peaks of 5.4 at 6.2 eV and 4.6 at 7.5 eV.", "The order of its spins splits polarisations that the given structure makes alike, so the spread of the onsets is unsure, and the birefringence may owe something to that order.", "The remaining notes are on the crystal's structure and ground state.", "Without a U, the gap in r²SCAN of a compound with moments on an open d shell can be several times too narrow."]}, "run_times": {"this_property": ["HSE06 single point with band energies (18 atoms, 36 k-points, bands at 5 k-points, spin-polarised): 35 s on 16 vCPUs (AMD EPYC).", "r²SCAN single point with independent-particle optics (18 atoms, 256 k-points, 129 bands, k·p interpolation between the k-points, spin-polarised): 1.9 min on 16 vCPUs (Intel Xeon).", "r²SCAN single point with independent-particle optics (18 atoms, 256 k-points, 1 k-point for the optics, 37 empty bands, spin-polarised): 51 s on 16 vCPUs (Intel Xeon).", "Together these used 54 vCPU-minutes."]}}